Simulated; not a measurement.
{"formula": "Sr2Zn2Ge", "space_group": "C2/m", "property": "orbital make-up of the electronic states", "method": {"name": "r²SCAN, with Löwdin's projections of the states", "program": "our DFT code", "known_error": "In our tests on 61 crystals, our DFT code and VASP agreed within 0.05 eV on a centre and 1 point on a share nine times in ten, but another choice of orbitals often changes a share by 10 to 60% of itself, and typically moves a centre by 0.1 eV, or by 0.3 for an early metal's d and 0.7 for a metal's p."}, "notes": ["Our DFT code projects the states on free atoms' orbitals, made orthogonal by Löwdin's method, and our own script averages over energy, so counts and shares are approximate.", "A shell's centre is the mean energy of the middle 80% of its filled states, over all its element's atoms, and its marks are the means around their 10% and 90% points. Its count includes its share of the bonds, so a formally empty shell has one too.", "In our tests against measurement (in arXiv:1505.05245 and arXiv:2007.11150), r²SCAN put the d states of Zn and Cd 1.6 to 3.2 eV too high.", "Energies are from the Fermi level, and states are counted down to −17 eV. A shell may have gaps between its marks, so its centre is a mean and needn't be a level. Weight in a distant band can pull a mark far out, and the centre too.", "Densities of states are of both spins, and are converged to about 5%, except beside narrow peaks and in dips. Those at the Fermi level are averaged over about 0.1 eV, so beside a steep edge they take in its tail.", "The rest of the states lies in shells that aren't named, such as most elements' outer s, or in no orbital, as between the atoms. Most metals' empty p shells aren't projected on, so their neighbours' counts and shares take in part of that weight.", "The empty d shell of Sr is projected on for the shares, and not for the counts.", "The d shell of Sr is wide enough to take in part of the neighbours' states, so its weight at the Fermi level can be too high."], "structure": {"cell": {"a": 11.699, "b": 4.366, "c": 11.765, "beta": 115.64}, "sites": [["Sr", "4i", 0.0998, 0, 0.3922], ["Sr", "4i", 0.2986, 0, 0.8642], ["Zn", "4i", 0.0347, 0, 0.9115], ["Zn", "4i", 0.3939, 0, 0.3862], ["Ge", "4i", 0.4301, 0, 0.1819]], "relaxed_in": "r²SCAN", "starting_structure": "a calculated one from the Alexandria database"}, "values": {"filled_shells": {"Zn 3d": {"electrons_per_atom": 10.0, "centre_eV": -7.38, "lower_mark_eV": -7.7, "upper_mark_eV": -7.1}, "Ge 4s": {"electrons_per_atom": 1.7, "centre_eV": -8.22, "lower_mark_eV": -9.2, "upper_mark_eV": -3.7}, "Ge 4p": {"electrons_per_atom": 4.3, "centre_eV": -1.96, "lower_mark_eV": -4.7, "upper_mark_eV": -0.7}}, "states_at_the_fermi_level_per_eV_per_atom": 0.37, "mean_states_per_eV_per_atom_in_ranges_from_the_fermi_level": {"−1.5 to 0 eV": 0.53, "−0.3 to 0 eV": 0.4, "0 to 0.3 eV": 0.56, "0 to 1.5 eV": 0.54}, "shares_at_the_fermi_level_percent": {"Sr 4d": 57, "Ge 4p": 9, "the rest": 34}, "states_at_the_fermi_level_per_eV_per_atom_of_its_element": {"Sr 4d": 0.52, "Zn 3d": 0.004, "Ge 4s": 0.009, "Ge 4p": 0.16}}, "ground_state": {"method": "r²SCAN", "program": "our DFT code", "energy_above_hull_meV_per_atom": 57, "magnetic_order": "none"}, "notes_on_the_results": {"notes": ["Within 1.5 eV of the Fermi level the density of states, per eV and atom and averaged over about 0.1 eV, is highest (0.79) at −1.00 eV. It stays above half of that from −2.12 to −0.68 eV, which reaches beyond those 1.5 eV. Within 1.5 eV of the Fermi level it is lowest (0.34) at +0.80 eV."]}, "run_times": {"this_property": ["Our DFT code, r²SCAN single point with density of states, 2 runs (10 atoms, 9×9×9 k-mesh, 17×17×17 k-mesh for the density of states): 1.9 to 2.2 min each on 16 vCPUs (AMD EPYC).", "Of these, the runs added for the analysis of the shells (methods run: r²SCAN) used 31 vCPU-minutes.", "Of these, the runs added for the analysis of the Fermi level (methods run: r²SCAN) used 36 vCPU-minutes.", "A calculation may also rest on runs that weren't added for it."]}}